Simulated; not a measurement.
{"formula": "Zn2Pt3O8", "space_group": "C2/m", "property": "electric field gradients and quadrupole couplings", "method": {"name": "r²SCAN", "program": "dft", "known_error": "In our tests on 74 crystals, 83 quadrupole couplings of various elements lay typically 10% from the measured ones, and within 25% four times in five, though small ones can be far off."}, "notes": ["The gradients are for atoms at rest. Vzz is the tensor's principal value of largest size. A coupling is the size of eQVzz/h, for the isotope's tabulated quadrupole moment Q (Stone, IAEA, INDC(NDS)-0833, 2021). A site's number counts its element's sites in the structure's order.", "Spin–orbit coupling is left out, which can move the gradients at and beside Pt. In our tests it moved some heavy elements' by next to nothing, and Bi's in Bi₂Se₃ by over half.", "The remaining notes are on the crystal's structure and ground state.", "The gap of an oxide of Zn, Cd, In or tetravalent Sn in r²SCAN is often half the real one."], "caution": "Some of these results are doubtful; see the notes after them.", "structure": {"cell": {"a": 9.559, "b": 6.022, "c": 5.319, "beta": 100.87}, "sites": [["Zn", "4i", 0.3056, 0, 0.9224], ["Pt", "2a", 0, 0, 0], ["Pt", "4h", 0, 0.2509, 0.5], ["O", "4i", 0.1049, 0, 0.3643], ["O", "4i", 0.3935, 0, 0.6225], ["O", "8j", 0.1224, 0.2273, 0.8569]], "relaxed_in": "r²SCAN", "starting_structure": "a calculated one from the Alexandria database"}, "values": {"sites": {"Zn": {"Vzz_1e21_V_per_m2": 1.39, "asymmetry": 0.17, "Vzz_axis": "at 84° to its shortest bond (to O)", "isotope": "67Zn", "quadrupole_coupling_size_MHz": 4.11, "highest_NQR_line_MHz": 1.23}, "Pt1": {"Vzz_1e21_V_per_m2": null}, "Pt2": {"Vzz_1e21_V_per_m2": null}, "O1": {"Vzz_1e21_V_per_m2": -7.03, "asymmetry": 0.26, "isotope": "17O", "quadrupole_coupling_size_MHz": 4.35, "highest_NQR_line_MHz": 1.29}, "O2": {"Vzz_1e21_V_per_m2": -16.1, "asymmetry": 0.15, "isotope": "17O", "quadrupole_coupling_size_MHz": 9.97, "highest_NQR_line_MHz": 2.98}, "O3": {"Vzz_1e21_V_per_m2": -10.2, "asymmetry": 0.38, "isotope": "17O", "quadrupole_coupling_size_MHz": 6.31, "highest_NQR_line_MHz": 1.84}}}, "ground_state": {"method": "r²SCAN", "program": "dft", "energy_above_hull_meV_per_atom": 40, "magnetic_order": "none"}, "notes_on_the_results": {"notes": ["In 10²¹ V/m², Vzz comes out as −5.12 (asymmetry 0.32) at Pt1 and −5.66 (asymmetry 0.71) at Pt2. That isn't given as a value, since it's what is left of large parts that cancel, on which our codes have disagreed."]}, "run_times": {"this_property": ["r²SCAN single point with electric field gradients (13 atoms, 288 k-points): 25 s on 4 vCPUs (AMD EPYC)."]}}